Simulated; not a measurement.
{"material": "amorphous Zn₅₇Sn₄₃ oxide", "family": "amorphous oxide semiconductors", "design": {"base": "Zn", "second": "Sn", "second_percent": 43, "third": null, "third_percent": 0, "fourth": null, "fourth_percent": 0}, "nominal_atomic_percent": {"O": 58.85, "Sn": 17.7, "Zn": 23.46}, "method": "One cell of this glass, which learned potentials quenched from the melt and DFT then relaxed. One cell's values scatter about the glass's. Springs kept the hot anions from pairing. So fast a quench leaves more disorder than a real glass has, and the composition may really crystallise or unmix. VASP then calculated the cells in r²SCAN+rVV10 at one k-point, without spin. A cell counts as relaxed if no force is over 0.15 eV/Å. A learned potential proposes how the ions follow a strain or a field, and directions in which it slides are pinned. That can leave one cell's modulus a fifth too high. The moduli are Voigt's averages, an upper bound. Neighbours are counted within 1.32 times the cation's usual distance to its three nearest anions, and their means are over the cations. The mean bond length averages each kind of bond's median. The formation energy is from the elements' crystals and molecules, whose runs had their own cutoff and k-meshes, with no correction. The electrons' responses are plain r²SCAN's. The spectrum is of independent electrons on a finer mesh, with the empty bands raised by HSE06's shift. Tauc's line is fitted where α is 30,000 to 200,000 per cm, and no gap is given where it ends well below the cells' lowest transitions. The index is at 633 nm, from ε∞ in a finite field, with that spectrum's dispersion.", "check_against_measurements": {"summary": "Against measurements on dense films and bulk glasses of oxides and oxynitrides, this method's mean error, and its root-mean-square error in a change, were: density 1% low and 5% (45 cases); Young's modulus 18% low and 21% (29 cases); index 1% high and 3% (34 cases); dielectric constant κ 3% low and 37% (76 cases); Tauc gap 13% low and 23% (31 cases, and 1 with no value). Over amorphous materials of all sorts, they were 1% high and 2% for 50 bond lengths, and 1% high and 13% for 53 coordination numbers. No formation energy or thermal conductivity was compared.", "properties": {"density": {"bar": "met", "least_change_taken_as_resolved": "12%"}, "Young's modulus": {"bar": "missed, with an error in a change of 21% (23% among films), against a bar of 11% and 64% for predicting no change", "least_change_taken_as_resolved": "26%"}, "refractive index": {"bar": "missed, with an error in a change of 4.1% among films, against a bar of 3.5% and 19% for predicting no change", "least_change_taken_as_resolved": "7%"}, "dielectric constant κ": {"bar": "missed, with an error in a change of 37% (45% among films), against a bar of 15% and 90% for predicting no change", "least_change_taken_as_resolved": "57%"}, "mean bond length": {"bar": "missed, with an error in a change of 2.7% among films, against a bar of 2% and 22% for predicting no change", "least_change_taken_as_resolved": "4%"}, "mean coordination number": {"bar": "missed, with an error in a change of 13% (15% among films), against a bar of 10% and 69% for predicting no change", "least_change_taken_as_resolved": "17%"}}}, "atoms_in_the_cell": {"O": 60, "Sn": 18, "Zn": 24}, "density_g_per_cm3": 6.198, "youngs_modulus_gpa": 114.351, "mean_coordination": 4.929, "mean_bond_length_angstrom": 2.023, "formation_energy_ev_per_atom": -1.678, "bulk_modulus_gpa": 112.498, "shear_modulus_gpa": 42.97, "failures": [], "structure_from_the_learned_potential": {"cubic_cell_side_angstrom": 10.785, "positions_angstrom": {"O": [[1.252, 5.291, 4.149], [1.606, 1.105, 6.564], [3.34, 6.436, 7.857], [3.586, 10.607, 2.532], [8.829, 4.705, 9.929], [4.85, 2.58, 0.931], [8.378, 6.379, 1.616], [4.453, 10.619, 5.666], [5.136, 7.636, 6.514], [10.559, 4.031, 1.494], [1.337, 10.089, 3.741], [2.81, 4.007, 2.325], [10.044, 1.003, 1.775], [8.042, 3.211, 7.34], [1.926, 1.412, 1.149], [7.871, 2.78, 1.878], [6.303, 4.682, 0.012], [9.328, 1.371, 4.424], [5.401, 9.372, 8.622], [2.596, 8.251, 9.812], [7.013, 2.805, 4.658], [8.243, 10.234, 9.058], [9.878, 1.293, 7.254], [6.47, 2.255, 9.213], [4.944, 2.259, 6.782], [6.152, 4.93, 6.225], [2.416, 3.869, 6.628], [6.842, 6.868, 4.364], [1.162, 3.262, 9.191], [0.84, 6.329, 0.677], [6.208, 8.384, 2.392], [3.88, 6.472, 1.585], [0.776, 5.822, 8.738], [7.146, 0.498, 6.454], [3.968, 5.395, 4.654], [3.41, 4.983, 10.197], [2.294, 9.387, 7.446], [5.772, 5.079, 2.665], [4.245, 2.527, 4.08], [7.999, 10.317, 0.928], [0.143, 9.398, 0.909], [1.316, 7.03, 6.169], [1.219, 2.448, 4.021], [6.873, 6.345, 8.436], [6.428, 0.468, 3.408], [9.085, 6.332, 6.747], [5.302, 10.562, 0.247], [9.09, 4.641, 4.278], [10.413, 9.895, 5.826], [0.492, 0.344, 9.466], [8.704, 9.634, 3.588], [8.965, 1.836, 9.987], [3.387, 0.958, 9.06], [3.648, 8.002, 4.18], [5.953, 7.624, 10.549], [8.712, 7.829, 10.083], [10.369, 4.04, 6.455], [7.64, 8.623, 6.607], [10.624, 8.712, 8.4], [9.886, 7.258, 3.948]], "Sn": [[5.025, 6.915, 3.15], [8.838, 3.019, 5.438], [7.575, 3.098, 10.738], [7.471, 6.294, 10.445], [5.667, 1.384, 5.101], [8.069, 7.789, 3.065], [4.467, 4.519, 1.156], [10.49, 5.824, 5.294], [3.362, 6.881, 5.827], [8.281, 0.809, 2.698], [8.086, 1.293, 8.154], [9.786, 0.039, 0.002], [2.643, 3.782, 4.466], [2.449, 4.665, 8.475], [7.019, 6.683, 6.393], [6.726, 9.464, 10.254], [1.501, 7.652, 8.196], [0.497, 10.474, 7.54]], "Zn": [[10.778, 8.891, 4.173], [1.832, 1.642, 10.062], [10.366, 7.697, 0.332], [5.808, 4.295, 4.413], [0.074, 4.676, 10.443], [2.668, 6.835, 0.219], [5.38, 10.154, 2.143], [3.519, 9.803, 9.139], [6.075, 3.567, 7.53], [5.085, 7.318, 8.656], [1.199, 5.243, 2.232], [3.455, 1.121, 7.084], [3.222, 9.935, 4.308], [9.187, 4.803, 7.987], [8.518, 10.153, 5.554], [8.87, 4.514, 2.372], [4.877, 1.466, 10.162], [5.793, 9.562, 6.727], [0.583, 2.415, 2.16], [3.592, 1.784, 2.238], [1.656, 10.347, 1.801], [0.547, 0.811, 4.765], [0.704, 2.685, 7.273], [8.802, 8.297, 8.124]]}}, "structure_relaxed_by_dft": {"cubic_cell_side_angstrom": 10.773, "positions_angstrom": {"O": [[1.254, 5.294, 4.144], [1.601, 1.091, 6.55], [3.332, 6.411, 7.841], [3.572, 10.581, 2.524], [8.817, 4.7, 9.918], [4.838, 2.57, 0.935], [8.374, 6.382, 1.594], [4.447, 10.615, 5.662], [5.114, 7.635, 6.501], [10.537, 4.03, 1.489], [1.328, 10.08, 3.753], [2.808, 4.004, 2.322], [10.032, 1.005, 1.774], [8.042, 3.213, 7.331], [1.919, 1.412, 1.153], [7.851, 2.77, 1.881], [6.292, 4.666, 0.018], [9.332, 1.362, 4.421], [5.409, 9.356, 8.614], [2.626, 8.238, 9.781], [7.024, 2.785, 4.637], [8.24, 10.232, 9.051], [9.867, 1.288, 7.244], [6.47, 2.259, 9.205], [4.952, 2.27, 6.78], [6.152, 4.92, 6.192], [2.421, 3.84, 6.623], [6.838, 6.874, 4.358], [1.153, 3.26, 9.186], [0.839, 6.34, 0.677], [6.206, 8.371, 2.374], [3.873, 6.465, 1.595], [0.768, 5.804, 8.72], [7.138, 0.5, 6.448], [3.964, 5.399, 4.649], [3.412, 4.979, 10.18], [2.299, 9.358, 7.415], [5.773, 5.073, 2.652], [4.25, 2.532, 4.077], [7.998, 10.292, 0.934], [0.143, 9.378, 0.898], [1.307, 7.019, 6.163], [1.217, 2.457, 4.023], [6.822, 6.298, 8.423], [6.421, 0.45, 3.415], [9.071, 6.336, 6.744], [5.316, 10.561, 0.246], [9.078, 4.633, 4.275], [10.379, 9.841, 5.847], [0.501, 0.342, 9.451], [8.708, 9.625, 3.586], [8.972, 1.839, 9.975], [3.383, 0.968, 9.041], [3.641, 8.002, 4.163], [5.922, 7.606, 10.546], [8.663, 7.831, 10.055], [10.371, 4.043, 6.446], [7.618, 8.612, 6.602], [10.621, 8.698, 8.426], [9.87, 7.238, 3.931]], "Sn": [[5.025, 6.907, 3.152], [8.84, 3.011, 5.436], [7.583, 3.097, 10.726], [7.441, 6.28, 10.419], [5.665, 1.388, 5.097], [8.064, 7.787, 3.049], [4.46, 4.511, 1.151], [10.476, 5.821, 5.286], [3.348, 6.888, 5.813], [8.27, 0.804, 2.701], [8.075, 1.297, 8.146], [9.78, 0.042, 10.771], [2.646, 3.785, 4.465], [2.455, 4.645, 8.464], [6.994, 6.678, 6.39], [6.728, 9.437, 10.243], [1.501, 7.632, 8.19], [0.501, 10.452, 7.531]], "Zn": [[10.751, 8.878, 4.177], [1.835, 1.64, 10.056], [10.314, 7.677, 0.339], [5.82, 4.277, 4.389], [0.08, 4.674, 10.429], [2.667, 6.872, 0.25], [5.369, 10.141, 2.139], [3.528, 9.803, 9.108], [6.072, 3.59, 7.531], [5.041, 7.302, 8.662], [1.199, 5.243, 2.222], [3.451, 1.145, 7.065], [3.21, 9.933, 4.315], [9.195, 4.801, 7.98], [8.497, 10.135, 5.553], [8.846, 4.519, 2.371], [4.875, 1.467, 10.145], [5.78, 9.556, 6.721], [0.579, 2.42, 2.163], [3.585, 1.774, 2.241], [1.641, 10.332, 1.807], [0.54, 0.813, 4.756], [0.696, 2.671, 7.271], [8.81, 8.288, 8.092]]}}, "run_times": ["melt and quench on the learned potential PET-MAD-S 1.6 (with VASP's single points, to correct its pressure), 5 runs (102 atoms): 2,149 to 5,215 s each on 16 vCPUs (AMD EPYC, Intel Xeon).", "r²SCAN+rVV10 relaxation in VASP, 6 runs (100 to 102 atoms): 618 to 1,327 s each on 16 vCPUs (AMD EPYC, Intel Xeon).", "r²SCAN response to a field in VASP, 4 runs (100 to 102 atoms): 2,209 to 3,802 s each on 16 vCPUs (AMD EPYC, Intel Xeon).", "r²SCAN+rVV10 force constants in VASP, 4 runs (100 to 102 atoms): 1,470 to 3,248 s each on 16 vCPUs (AMD EPYC, Intel Xeon).", "r²SCAN+rVV10 elastic constants in VASP, 6 runs (100 to 102 atoms): 1,723 to 3,597 s each on 16 vCPUs (AMD EPYC, Intel Xeon).", "HSE06 levels in VASP, 4 runs (100 to 102 atoms): 259 to 473 s each on 16 vCPUs (AMD EPYC).", "r²SCAN optical spectrum in VASP, 4 runs (100 to 102 atoms): 1,367 to 3,018 s each on 16 vCPUs (AMD EPYC).", "melt and quench on the learned potential PET-MAD-S 1.6 (100 atoms): 2,194 s on 16 vCPUs (Intel Xeon)."]}